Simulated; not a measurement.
{"formula": "C28H26N4NiS4", "space_group": "P-1", "property": "Bader charges", "method": {"name": "r²SCAN+rVV10, with Bader's analysis of the density", "program": "our DFT code", "known_error": "In our tests on over 100 crystals, our DFT code's and VASP's mean charges of an element differed by 0.01 e in the median, and by about 0.3 e at most, in perchlorates, where our DFT code's match a calculation with all the electrons."}, "notes": ["Sites are numbered by element in the order of the structure's list, and are given only where an element's atoms differ by 0.05 e or more.", "A Bader charge is not an oxidation state: in a salt it's usually smaller, and in an alloy it also counts how the atoms share the space.", "Our own script averages the atoms' charges, and gives any maximum of the density on a bond between two like atoms of a non-metal or metalloid to those atoms."], "caution": "The crystal's structure or ground state is in some doubt; see the notes after the results.", "structure": {"cell": {"a": 6.297, "b": 9.748, "c": 11.407, "alpha": 74.2, "beta": 81.11, "gamma": 72.31}, "sites": [["N", "2i", 0.4118, 0.1509, 0.1343], ["N", "2i", 0.4464, 0.2302, 0.5246], ["H", "2i", 0.0559, 0.1534, 0.3341], ["H", "2i", 0.0998, 0.7369, 0.4849], ["H", "2i", 0.1658, 0.3097, 0.6314], ["H", "2i", 0.141, 0.6426, 0.2587], ["H", "2i", 0.1531, 0.4741, 0.129], ["H", "2i", 0.1378, 0.6939, 0.853], ["H", "2i", 0.15, 0.527, 0.7204], ["H", "2i", 0.3164, 0.785, 0.9704], ["H", "2i", 0.2941, 0.8547, 0.5924], ["H", "2i", 0.3188, 0.9387, 0.7589], ["H", "2i", 0.4174, 0.3228, 0.9794], ["H", "2i", 0.4831, 0.9587, 0.2727], ["H", "2i", 0.4867, 0.6401, 0.3378], ["Ni", "1a", 0, 0, 0], ["C", "2i", 0.0781, 0.2362, 0.4878], ["C", "2i", 0.1645, 0.1753, 0.3878], ["C", "2i", 0.2259, 0.2619, 0.5527], ["C", "2i", 0.2712, 0.1043, 0.09], ["C", "2i", 0.2989, 0.567, 0.2364], ["C", "2i", 0.3056, 0.473, 0.1632], ["C", "2i", 0.2959, 0.6206, 0.8271], ["C", "2i", 0.3032, 0.5264, 0.7531], ["C", "2i", 0.3938, 0.142, 0.3565], ["C", "2i", 0.502, 0.0707, 0.2526], ["C", "2i", 0.4939, 0.5669, 0.2799], ["C", "2i", 0.5259, 0.1715, 0.4287], ["C", "2i", 0.4886, 0.7316, 0.9399], ["C", "2i", 0.5082, 0.3768, 0.1324], ["S", "2i", 0.1546, 0.9639, 0.1687], ["S", "2i", 0.1769, 0.1724, 0.9463]], "relaxed_in": "r²SCAN+rVV10", "starting_structure": "a measured one from the Crystallography Open Database"}, "values": {"mean_charges_e": {"N": -1.28, "H": 0.06, "Ni": 0.55, "C": 0.12, "S": -0.08}, "charges_of_unlike_sites_e": {"H1": 0.06, "H2": 0.08, "H3": 0.04, "H4": 0.03, "H5": 0.05, "H6": 0.05, "H7": 0.04, "H8": 0.06, "H9": 0.04, "H10": 0.06, "H11": 0.08, "H12": 0.1, "H13": 0.1, "C1": -0.04, "C2": -0.04, "C3": 0.55, "C4": 0.2, "C5": -0.04, "C6": -0.04, "C7": -0.06, "C8": -0.05, "C9": -0.01, "C10": 0.33, "C11": -0.04, "C12": 0.58, "C13": 0.31, "C14": -0.02}, "mean_basin_volumes_Å3": {"N": 13.7, "H": 6.4, "Ni": 12.7, "C": 10.1, "S": 27.9}}, "ground_state": {"method": "r²SCAN+rVV10", "program": "our DFT code", "energy_above_hull_meV_per_atom": 195, "magnetic_order": "none"}, "notes_on_the_results": {"notes": ["The remaining notes are on the crystal's structure and ground state.", "Its volume ends 7% smaller than in the measured structure from which it began. The calculation leaves out thermal and zero-point expansion.", "In our tests on crystals of molecules, so narrow a gap in r²SCAN+rVV10 was typically 40 to 50% narrower than HSE06's."]}, "run_times": {"this_property": ["Our DFT code, r²SCAN+rVV10 single point with Bader charges (63 atoms, 72 k-points): 54 s on 16 vCPUs (Intel Xeon)."]}}